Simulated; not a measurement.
{"formula": "C20H32CoN6O12", "space_group": "P-1", "property": "relaxed structure and formation energy", "method": {"name": "r²SCAN+rVV10", "program": "dft", "known_error": "On molecular and organic crystals with hydrogen in our tests, none with a Hubbard U, it put 14 formation energies 0.1 eV per atom below their measured enthalpies, and made volumes 5% too small, on average. Its competing phases and elements may have used any of our builds. Put on one zero, their energies agreed within 0.13 meV per atom in nine of ten, but about one magnetic run in fifty ended in another state."}, "notes": ["DFT took every step of the relaxation. No distortion of lower symmetry was looked for, except any that an order of spins or orbitals brings, so the crystal may be unstable against one.", "The hull is built from a list of measured and predicted phases of these elements, in the same method. Most of those were relaxed by a learned potential and then loosely by DFT, which in a few left the potential's cell as it was.", "In our tests the cohesive energies of 22 transition metals missed by 0.4 eV per atom on average, and a compound carries its elements' errors in proportion.", "The formation energy leaves out zero-point energy, which matters with so much hydrogen.", "The cohesive energy is relative to free atoms, and not to free molecules.", "An organic compound can lie far above the hull and still keep, since its bonds change only over high barriers.", "The groups are judged by their atoms' distances, and leave out bonds to metals.", "A label such as N1 counts that element's sites, in the structure's order.", "The formation energy is relative to N₂ molecules, H₂ molecules, ferromagnetic fcc Co (lower in r²SCAN+rVV10 than its usual form), graphite and O₂ molecules.", "Our list of phases has no other structure of this formula, so none was compared.", "Without a U, the gap in r²SCAN+rVV10 of a compound with moments on an open d shell can be several times too narrow.", "r²SCAN+rVV10 can choose the wrong magnetic order, or give one to a crystal that really has none."], "caution": "Some of these results are doubtful; see the notes after them.", "values": {"formation_energy_eV_per_atom": -0.343, "energy_above_hull_meV_per_atom": 281, "cohesive_energy_eV_per_atom": 4.52, "band_gap_eV": 1.38, "gap_is_direct": false, "least_direct_gap_eV": 1.41, "density_g_per_cm3": 1.6, "volume_Å3_per_atom": 8.9, "magnetic_order": "ferromagnetic", "kind_of_order_is_decided_in_this_method": false, "net_moment_μB_per_formula_unit": 3.0, "covalent_groups_of_non_metals_per_formula_unit": {"C10H12N2O": 2, "NO3": 2, "H2O": 4}, "dimensions_of_bonding": 0, "is_polar": false, "nearest_neighbours_Å": {"H–O": 0.98, "H–C": 1.08, "N–O": 1.25, "C–O": 1.27, "N–C": 1.32, "Co–O": 2.03}, "neighbours": {"N1": "2 C at 1.33 and 1.35 Å (120° apart) and 1 Co at 2.06 Å", "N2": "3 O at 1.25 Å", "N3": "3 C (1 at 1.32 and 2 at 1.45 Å)", "H1, H3, H5, H7, H8, H9, H10, H12, H13, H14, H15 and H16": "1 C at 1.08 to 1.09 Å", "H2 and H4": "1 O at 0.98 to 0.99 Å, facing 1 O at 1.71 to 1.74 Å (O–H···O 161 to 174°)", "H6 and H11": "1 O at 0.98 Å, facing 1 O at 1.85 to 1.88 Å (O–H···O 163 to 176°)", "Co": "4 O (2 at 2.03 and 2 at 2.15 Å) and 2 N at 2.06 Å [CoO₄N₂ octahedron, angles 79 to 101°]", "C1": "1 N at 1.35 Å and 2 C at 1.39 and 1.49 Å", "C2, C5, C7 and C8": "1 H at 1.08 Å and 2 C at 1.38 to 1.41 Å (C–C–C 118 to 119°)", "C3 and C9": "3 H at 1.09 Å and 1 N at 1.45 Å", "C4": "1 O at 1.27 Å and 2 C at 1.41 and 1.49 Å", "C6 and C10": "1 H at 1.08 to 1.09 Å, 1 N at 1.32 to 1.33 Å and 1 C at 1.38 to 1.39 Å (N–C–C 122 to 126°)", "O1": "2 H at 0.98 and 0.99 Å (107° apart) and 1 Co at 2.15 Å", "O2, O5 and O6": "1 N at 1.25 Å", "O3": "1 C at 1.27 Å and 1 Co at 2.03 Å (C–O–Co 117°)", "O4": "2 H at 0.98 Å (103° apart)"}, "lowest_mixture_of_other_formulas": [{"formula": "(NH4)2CO3·H2O", "space_group": "Pnma", "share_of_atoms": 0.599, "formation_energy_eV_per_atom": -0.855, "structure_is_from": "OQMD"}, {"formula": "C", "share_of_atoms": 0.246}, {"formula": "NH3·H2O", "space_group": "Pbca", "share_of_atoms": 0.099, "formation_energy_eV_per_atom": -0.675}, {"formula": "H2O", "space_group": "R-3", "share_of_atoms": 0.042, "formation_energy_eV_per_atom": -1.067, "structure_is_from": "the Materials Project"}, {"formula": "Co", "share_of_atoms": 0.014}], "energy_above_that_mixture_meV_per_atom": 281}, "structure": {"cell": {"a": 7.616, "b": 8.455, "c": 10.689, "alpha": 93.43, "beta": 100.83, "gamma": 109.43}, "sites": [["N", "2i", 0.1253, 0.823, 0.9748], ["N", "2i", 0.2938, 0.9115, 0.6507], ["N", "2i", 0.3702, 0.4441, 0.6136], ["H", "2i", 0.0148, 0.5606, 0.1993], ["H", "2i", -0.0148, 0.1307, 0.7807], ["H", "2i", 0.0795, 0.3955, 0.6039], ["H", "2i", 0.1527, 0.0572, 0.8007], ["H", "2i", 0.152, 0.4268, 0.457], ["H", "2i", 0.1816, 0.8496, 0.4129], ["H", "2i", 0.2131, 0.6031, 0.5769], ["H", "2i", 0.243, 0.1952, 0.5244], ["H", "2i", 0.3154, 0.4671, 0.9008], ["H", "2i", 0.2855, 0.5652, 0.2681], ["H", "2i", 0.3222, 0.9299, 0.3292], ["H", "2i", 0.3869, 0.9518, 0.0958], ["H", "2i", 0.4008, 0.2239, 0.6768], ["H", "2i", 0.4942, 0.2802, 0.5397], ["H", "2i", 0.5262, 0.7334, 0.0493], ["H", "2i", 0.4933, 0.6836, 0.7107], ["Co", "1a", 0, 0, 0], ["C", "2i", -0.0136, 0.316, 0.108], ["C", "2i", 0.0784, 0.5532, 0.8639], ["C", "2i", 0.1936, 0.4697, 0.56], ["C", "2i", 0.1792, 0.3122, 0.1639], ["C", "2i", 0.2641, 0.569, 0.9208], ["C", "2i", 0.3033, 0.8376, 0.0298], ["C", "2i", 0.3154, 0.4507, 0.2492], ["C", "2i", 0.3795, 0.7142, 1.0042], ["C", "2i", 0.3776, 0.276, 0.5866], ["C", "2i", 0.4866, 0.4362, 0.3074], ["O", "2i", 0.0965, 0.1275, 0.8442], ["O", "2i", 0.1332, 0.8677, 0.5755], ["O", "2i", 0.2115, 0.1798, 0.1312], ["O", "2i", 0.1984, 0.8423, 0.3244], ["O", "2i", 0.3139, 0.9641, 0.7664], ["O", "2i", 0.4347, 0.9027, 0.6101]], "relaxed_in": "r²SCAN+rVV10", "before_relaxation": {"source": "a measured one from the Crystallography Open Database", "space_group": "P-1", "cell": {"a": 7.822, "b": 8.646, "c": 11.088, "alpha": 98.44, "beta": 101.24, "gamma": 108.47}, "sites": [["N", "2i", 0.1181, 0.8172, 0.9655], ["N", "2i", 0.286, 0.9088, 0.6542], ["N", "2i", 0.3584, 0.4357, 0.6153], ["H", "2i", 0.0356, 0.5633, 0.1924], ["H", "2i", 0.0433, 0.1789, 0.82], ["H", "2i", 0.0847, 0.3821, 0.5805], ["H", "2i", 0.1233, 0.0426, 0.8043], ["H", "2i", 0.1708, 0.4585, 0.4768], ["H", "2i", 0.1895, 0.8279, 0.3778], ["H", "2i", 0.1986, 0.5743, 0.6072], ["H", "2i", 0.236, 0.2004, 0.5156], ["H", "2i", 0.2676, 0.4584, 0.8969], ["H", "2i", 0.3076, 0.5585, 0.2715], ["H", "2i", 0.3108, 0.9638, 0.3475], ["H", "2i", 0.3744, 0.9281, 0.0684], ["H", "2i", 0.3898, 0.2207, 0.637], ["H", "2i", 0.4474, 0.2776, 0.5183], ["H", "2i", 0.4774, 0.7099, 0.0242], ["H", "2i", 0.4872, 0.6523, 0.7235], ["Co", "1a", 0, 0, 0], ["C", "2i", 0.0027, 0.3274, 0.1122], ["C", "2i", 0.0494, 0.5362, 0.8606], ["C", "2i", 0.1888, 0.4651, 0.5658], ["C", "2i", 0.1935, 0.3238, 0.1623], ["C", "2i", 0.2303, 0.5496, 0.9134], ["C", "2i", 0.2916, 0.8281, 0.0148], ["C", "2i", 0.3301, 0.4602, 0.2493], ["C", "2i", 0.3542, 0.6977, 0.9899], ["C", "2i", 0.3579, 0.2694, 0.5675], ["C", "2i", 0.4988, 0.4492, 0.3024], ["O", "2i", 0.0719, 0.0991, 0.8437], ["O", "2i", 0.1244, 0.8774, 0.609], ["O", "2i", 0.221, 0.191, 0.1225], ["O", "2i", 0.2256, 0.8681, 0.3177], ["O", "2i", 0.3466, 0.9771, 0.7621], ["O", "2i", 0.3855, 0.8832, 0.591]]}}, "measured": ["Measured at 291 K: a = 7.822 Å, b = 8.646 Å, c = 11.088 Å, α = 98.44°, β = 101.24° and γ = 108.47° (Bi, Acta Crystallographica E, 2009; COD 2221985). The relaxed volume is 7.0% smaller. In the measured cell, the relaxed fractional coordinates put the farthest atom 0.56 Å from its measured place. One N atom's 3 nearest O in the measured crystal lie at a mean of 1.19 Å, and in the relaxed one the same atoms lie at a mean of 1.25 Å. Either the calculation or the measurement may be at fault, since published coordinates are often much less sure than the cell."], "notes_on_the_results": {"notes": ["Another state ties with parallel spins, which are shown by convention.", "Its volume ends 7% smaller than in the measured structure from which it began. The calculation leaves out thermal and zero-point expansion.", "The strongest bonds, judged by their lengths, form separate CoC₂₀O₄N₄H₂₈, NO₃ and H₂O groups, and the shortest contact between those is H–O at 1.71 Å. Between atoms other than H it is O–O at 2.69 Å.", "Started from a learned potential's guess instead, DFT ends with 52 of the 71 atoms over 0.15 Å from the places that are given, by up to 1.76 Å for H, in a cell that is strained by up to 6%. That is 30 meV lower for all 71 atoms together, though on another k-mesh.", "The magnetic order is undecided, since the lowest states are too close to rank with confidence. The spins lie 7.6 Å or more apart and hardly couple, so they would be paramagnetic at all but the lowest temperatures.", "With one of its ions in another spin state, the crystal lies lower than in the state to which the values belong.", "The band gap runs from the top of the valence bands at the zone-boundary point k = (0, 0, 0.5) in the minority spin to the bottom of the conduction bands at the zone-boundary point k = (0.5, 0, −0.5) in the other. The least direct gap within one spin lies at the zone-boundary point k = (0.5, 0, −0.5). Here k is in the reciprocal axes of the conventional cell."]}, "run_times": {"relaxation_and_ground_state": ["The learned potential PET-OMat, first guess at the structure, which DFT may not use (71 atoms): 97 s on 4 vCPUs (AMD EPYC).", "r²SCAN+rVV10 single point, 41 runs: from 6 s (71 atoms, 12 k-points, light settings) to 74 s (71 atoms, 75 k-points, spin-polarised) on 16 vCPUs, summing to 15 min.", "r²SCAN+rVV10 relaxation, 23 runs: from 18 s (71 atoms, 12 k-points, spin-polarised, 2 steps) to 5.2 min (71 atoms, 18 k-points, spin-polarised, 17 steps) on 16 vCPUs, summing to 42 min.", "r²SCAN+rVV10 single point with band energies, 2 runs (71 atoms, 75 k-points, spin-polarised): 67 s (bands at 78 k-points) and 3.3 min (bands at 48 k-points) on 16 vCPUs.", "Together these used 17 vCPU-hours."]}}